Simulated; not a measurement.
{"formula": "CuFeO2", "space_group": "P6_3/mmc", "property": "Bader charges", "method": {"name": "r²SCAN+U (U = 2.5 eV on Fe), with Bader's analysis of the density", "program": "our DFT code", "known_error": "In our tests on over 100 crystals, our DFT code's and VASP's mean charges of an element differed by 0.01 e in the median, and by about 0.3 e at most, in perchlorates, where our DFT code's match a calculation with all the electrons."}, "notes": ["A Bader charge is not an oxidation state: in a salt it's usually smaller, and in an alloy it also counts how the atoms share the space.", "Our own script averages the atoms' charges, and gives any maximum of the density on a bond between two like atoms of a non-metal or metalloid to those atoms.", "The remaining notes are on the crystal's structure and ground state.", "r²SCAN binds monovalent Cu in oxides too weakly against divalent Cu and the metal, by about 0.1 eV for each Cu atom in our test against measurement. So it makes Cu₂O unstable against CuO and Cu, though the real one is stable.", "In our tests on oxides, the gap in r²SCAN with a U missed measured ones by 0.5 eV on average, and was about as often too wide as too narrow.", "r²SCAN+U can choose the wrong magnetic order, or give one to a crystal that really has none."], "caution": "The crystal's structure or ground state is in some doubt; see the notes after the results.", "structure": {"cell": {"a": 3.04, "c": 11.422}, "sites": [["Cu", "2c", "1/3", "2/3", 0.25], ["Fe", "2a", 0, 0, 0], ["O", "4f", "1/3", "2/3", 0.0901]], "relaxed_in": "r²SCAN+U (U = 2.5 eV on Fe)", "starting_structure": "a measured one from the Crystallography Open Database"}, "values": {"mean_charges_e": {"Cu": 0.61, "Fe": 1.91, "O": -1.26}, "mean_basin_volumes_Å3": {"Cu": 14.7, "Fe": 7.6, "O": 11.7}}, "ground_state": {"method": "r²SCAN+U", "program": "our DFT code", "energy_above_hull_meV_per_atom": 12, "magnetic_order": "antiferromagnetic"}, "notes_on_the_results": {"notes": ["The remaining notes are on the crystal's structure and ground state.", "In its magnetic order, a distortion strains the crystal by up to 0.2%, which is averaged out in the structure that is given."]}, "run_times": {"this_property": ["Our DFT code, r²SCAN+U single point with Bader charges (32 atoms, 144 k-points, spin-polarised): 56 s on 16 vCPUs (AMD EPYC)."]}}